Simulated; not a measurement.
{"molecule": "RhCp(vtms)", "what": "How (cyclopentadienyl)(vinyltrimethylsilane)rhodium ionises, takes up an electron and breaks into ions, in the gas", "formula": "C10H17RhSi", "ligands": {"Cp": "cyclopentadienyl", "vtms": "vinyltrimethylsilane"}, "about": "Each species is calculated as one molecule in vacuum, in its lowest form found. Molecules are chosen to fill series, and some have never been made.", "note": "RhCp(vtms) has 1 further Rh–C contact at a bonding distance (2.47 Å) and 1 further Rh–H contact at a bonding distance (1.88 Å).", "series": ["The ions of MCp(vtms), in the gas", "The ions of RhCpL (L neutral), in the gas", "Ions by the loss of Cp from MCp(vtms), in the gas", "Ions by the loss of Cp from RhCpL (L neutral), in the gas", "Ions by the loss of vtms from MCp(vtms), in the gas", "Ions by the loss of L from RhCpL (L neutral), in the gas"], "method": {"program": "PySCF 2.15.1, with density fitting. Our own code converges most of its orbitals, by direct minimisation, moves the atoms, and does some of its sums in a faster order.", "structures": "Relaxed in ωB97X-D3(BJ) and def2-TZVP (def2-SVP on C and H past 12 atoms), with core potentials beyond Kr, and with diffuse s and p functions for an anion. Differences of its forces gave the harmonic vibrations. Hirshfeld's charges and spins rest on spherical, spin-restricted Hartree–Fock atoms in their ground configurations, with fractional fillings.", "search": "A neutral's shapes, conformers and spins were searched with the learned potential OrbMol-v2, and then with DFT. Each ion was relaxed in its likely spins, first in def2-SVP, from the neutral's structure, from forms that the potential proposed and, with up to 8 atoms, from stretched and bent ones. It's the lowest form that any start reached, even if its bonds changed. Other isomers weren't searched for, and may lie lower.", "energies": "Differences of single points on those structures, with all electrons and scalar relativity (X2C), in x2c-TZVPPall with diffuse s, p and d functions (on H, x2c-TZVPall with a diffuse s). Each electronic state is the lowest found in ωB97X-D3(BJ), and the other methods start from it. Open shells are unrestricted, and so is a singlet where that was found to lower it. The main method is ωB97M-V, whose VV10 term is added after convergence, and B2GP-PLYP is a double hybrid. Each species has the spin that is lowest in ωB97M-V, unless all three other functionals put another lower. PBE0, and r²SCAN more so, tend to spread a hole or an extra electron too widely, which makes such ions too stable. An anion counts only if it holds its electron, in ωB97M-V and at its own structure, since the energy of one that doesn't depends on the basis.", "shared_terms": "Every method's value includes the same spin–orbit shift, from two-component X2C with Boettger's screening, in a split-valence basis, with 30% exact and 70% non-collinear Slater exchange, whose spin part is scaled where a transition metal's spin would otherwise change. In tests that scaling itself lowered a state by up to 0.14 eV (2% of an ionisation energy), and which states had it isn't recorded. The shift can also miss much of a degenerate level's lowering, which matters most in small radicals of heavy metals. Adiabatic values and thresholds are for 0 K, with the same unscaled zero-point energies. Vertical ones have none. An affinity is positive where the anion lies below the neutral.", "neutrals_whose_search_was_refined_in_PBE0-D3(BJ)_in_dft": ["RhCp(vtms)", "Cp", "RhCp", "SiMe3(vinyl)"]}, "checks_against_measurements": ["On 24 measured vertical ionisation energies of transition metals' compounds (d⁰ and d¹⁰ halides and oxides, metallocenes and two carbonyls), ωB97M-V is off by a mean of 0.22 eV (2.3%), which passes the limit of 5% that was set beforehand, as do its trends. It had no case like this one, so this counts as unchecked.", "On 23 measured adiabatic ionisation energies of transition metals' compounds (small oxides, carbonyls, Cp compounds and three monofluorides), ωB97M-V is off by a mean of 0.22 eV (2.9%), which passes the limit of 5% that was set beforehand, as do its trends. It had no case like this one, so this counts as unchecked.", "On 36 measured adiabatic electron affinities of transition metals' compounds (mostly oxides and carbonyls, with only two halides), ωB97M-V is off by a mean of 0.20 eV (9.8%), which passes the limit of 12% that was set beforehand, as do its trends. It had no case like this one, so this counts as unchecked.", "On 14 measured vertical detachment energies (two thirds of them of metal halides' closed-shell anions), ωB97M-V is off by a mean of 0.13 eV (2.7%), but that is too few to judge. It gave no value for 1 more. Its mean signed error is -2.0%, and its largest is 0.22 eV. Its differences between related molecules are 17% off, and 5 of the 5 that are clearly not zero have the right sign. The other methods' mean errors are PBE0-D3(BJ) 11.1% on 14, r²SCAN-D4 15.0% on 14, B2GP-PLYP-D3(BJ) 5.4% on 14, CCSD(T) 1.2% on 14.", "On 16 measured thresholds of dissociative ionisation (of halomethanes, three hydrides and three carbonyls), ωB97M-V is off by a mean of 0.25 eV (2.1%), which passes the limit of 3% that was set beforehand, as do its trends. It had no case like this one, so this counts as unchecked.", "Vertical affinities and the other thresholds have no check of their own."], "check_of_the_search": "120 of these molecules, of up to 25 atoms, were drawn at random and calculated again from other starts, with twice the search. Of 63 main-group ones, 59 kept their ionisation energies and adiabatic affinity within 0.05 eV (about 0.5% of an ionisation energy), and in 1 a value changed by over 0.2 eV or only one search found the ion. Of 57 with a transition metal, 54 kept their ionisation energies and adiabatic affinity within 0.05 eV (about 0.5% of an ionisation energy), and in none a value changed by over 0.2 eV or only one search found the ion.", "check_in_a_second_code": "Psi4 1.11 repeated ωB97M-V's single points for 56 small molecules drawn at random, from its own first guess and with no search for the electronic state. Of 99 adiabatic ionisation energies and affinities, 88 agree within 0.02 eV (about 0.2% of an ionisation energy, or 1% of an affinity), and 9 differ by over 0.1 eV. In 8 of those Psi4's total energies are the higher, as they would be if it stopped in a higher state. The median difference is 0.3 meV. ", "ionisation": {"vertical_ionisation_energy": {"eV": {"ωB97M-V": 6.59, "PBE0-D3(BJ)": 6.47, "r²SCAN-D4": 6.42, "B2GP-PLYP-D3(BJ)": 6.62}, "agreement": "They agree on its sign, and span 0.20 eV (3% of ωB97M-V's).", "of_which_eV": {"spin–orbit": 0.0}}, "adiabatic_ionisation_energy": {"eV": {"ωB97M-V": 6.27, "PBE0-D3(BJ)": 6.22, "r²SCAN-D4": 6.22, "B2GP-PLYP-D3(BJ)": 6.38}, "agreement": "They agree on its sign, and span 0.16 eV (3% of ωB97M-V's).", "of_which_eV": {"zero-point": 0.02, "spin–orbit": 0.0}}, "the_ion's_relaxation_from_the_neutral's_structure_in_ωB97M-V_eV": -0.34, "the_orbital_that_is_emptied_in_ωB97M-V": {"percent_on": {"C 2p": 51, "Rh 4d": 43}, "rms_radius_Å": 2.0, "without_that_electron_it_is_a": "doublet"}}, "attachment": {"adiabatic_electron_affinity": {"the_ion_is": "rearranged", "eV": {"ωB97M-V": 1.05, "PBE0-D3(BJ)": 0.99, "r²SCAN-D4": 1.03, "B2GP-PLYP-D3(BJ)": 0.88}, "agreement": "They agree on its sign, and span 0.17 eV (16% of ωB97M-V's).", "of_which_eV": {"zero-point": 0.12, "spin–orbit": 0.0}}, "anion's_vertical_detachment_energy": {"the_ion_is": "rearranged", "eV": {"ωB97M-V": 1.74, "PBE0-D3(BJ)": 1.72, "r²SCAN-D4": 1.72, "B2GP-PLYP-D3(BJ)": 1.7}, "agreement": "They agree on its sign, and span 0.04 eV (2% of ωB97M-V's).", "of_which_eV": {"spin–orbit": -0.03}}, "the_extra_electron's_orbital_in_the_relaxed_anion_in_ωB97M-V": {"percent_on": {"Rh 4d": 58, "C 2p": 34}, "rms_radius_Å": 1.8, "without_that_electron_it_is_a": "singlet"}, "notes": ["At the neutral's structure, RhCp(vtms)⁻ isn't bound in these calculations, so no vertical affinity is given.", "RhCp(vtms)⁻ has 1 stretched or broken Rh–C bond (3.66 Å) and 1 stretched or broken Rh–H bond (3.18 Å).", "A spectrum is unlikely to show the adiabatic value, since that form is so unlike the neutral, and a barrier may lie between them."]}, "breaking": {"a_threshold_is": "The least energy that an electron has to bring, for two parts at rest in their lowest forms. An ion can appear later than that, since no barrier or rate of breaking is calculated, and attachment happens only at the molecule's resonances, which aren't calculated either. A negative threshold means that the step gives out energy. To break a bond into neutrals or an ion pair, an electron usually has to excite the molecule first, which can take several eV more than the energy given. Only the breaks that are listed were calculated, and another, such as one within a ligand or the loss of H2 or HX, may need less.", "breaks": [{"parts": [{"species": "Rh(vtms)", "name": "(vinyltrimethylsilane)rhodium", "spins": {"Rh(vtms)": "doublet", "Rh(vtms)⁺": "singlet", "Rh(vtms)⁻": "singlet"}, "in_ωB97M-V_eV": {"adiabatic ionisation energy, to Rh(vtms)⁺ (rearranged)": 6.42, "adiabatic electron affinity": 0.6}, "notes": ["Rh(vtms)⁺ has 1 stretched or broken Si–C bond (2.95 Å), 1 new Rh–Si contact at a bonding distance (2.37 Å) and 1 new Rh–C contact at a bonding distance (1.96 Å).", "In the search's def2-SVP, the lowest form with the neutral's bonds is a triplet 0.1 eV higher, which may not be a minimum."]}, {"species": "Cp", "name": "cyclopentadienyl radical", "spins": {"Cp": "doublet", "Cp⁺": "triplet", "Cp⁻": "singlet"}, "in_ωB97M-V_eV": {"adiabatic ionisation energy": 8.32, "adiabatic electron affinity": 1.78}}], "thresholds": [{"bond dissociation energy at 0 K": "RhCp(vtms) → Rh(vtms) + Cp", "eV": {"ωB97M-V": 3.48, "PBE0-D3(BJ)": 3.5, "r²SCAN-D4": 3.63, "B2GP-PLYP-D3(BJ)": 3.91}, "agreement": "They agree on its sign, and span 0.43 eV (12% of ωB97M-V's).", "of_which_eV": {"zero-point": -0.21, "spin–orbit": -0.03}}, {"dissociative ionisation": "e⁻ + RhCp(vtms) → Rh(vtms)⁺ (rearranged) + Cp + 2 e⁻", "eV": {"ωB97M-V": 9.9, "PBE0-D3(BJ)": 9.78, "r²SCAN-D4": 9.64, "B2GP-PLYP-D3(BJ)": 9.92}, "agreement": "They agree on its sign, and span 0.28 eV (3% of ωB97M-V's).", "of_which_eV": {"zero-point": -0.18, "spin–orbit": 0.0}, "dissociation_energy_of_RhCp(vtms)⁺_into_these_in_ωB97M-V_eV": 3.63}, {"dissociative ionisation": "e⁻ + RhCp(vtms) → Rh(vtms) + Cp⁺ + 2 e⁻", "eV": {"ωB97M-V": 11.8, "PBE0-D3(BJ)": 11.75, "r²SCAN-D4": 11.83, "B2GP-PLYP-D3(BJ)": 12.09}, "agreement": "They agree on its sign, and span 0.34 eV (3% of ωB97M-V's).", "of_which_eV": {"zero-point": -0.13, "spin–orbit": -0.03}, "dissociation_energy_of_RhCp(vtms)⁺_into_these_in_ωB97M-V_eV": 5.53}, {"dissociative attachment": "e⁻ + RhCp(vtms) → Rh(vtms)⁻ + Cp", "eV": {"ωB97M-V": 2.88, "PBE0-D3(BJ)": 2.81, "r²SCAN-D4": 2.74, "B2GP-PLYP-D3(BJ)": 2.78}, "agreement": "They agree on its sign, and span 0.14 eV (5% of ωB97M-V's).", "of_which_eV": {"zero-point": -0.26, "spin–orbit": -0.02}, "dissociation_energy_of_RhCp(vtms)⁻_into_these_in_ωB97M-V_eV": 3.94}, {"dissociative attachment": "e⁻ + RhCp(vtms) → Rh(vtms) + Cp⁻", "eV": {"ωB97M-V": 1.7, "PBE0-D3(BJ)": 1.77, "r²SCAN-D4": 1.94, "B2GP-PLYP-D3(BJ)": 2.07}, "agreement": "They agree on its sign, and span 0.37 eV (22% of ωB97M-V's).", "of_which_eV": {"zero-point": -0.21, "spin–orbit": -0.03}, "dissociation_energy_of_RhCp(vtms)⁻_into_these_in_ωB97M-V_eV": 2.75}, {"ion pair": "e⁻ + RhCp(vtms) → Rh(vtms)⁺ (rearranged) + Cp⁻ + e⁻", "eV": {"ωB97M-V": 8.12, "PBE0-D3(BJ)": 8.04, "r²SCAN-D4": 7.95, "B2GP-PLYP-D3(BJ)": 8.09}, "agreement": "They agree on its sign, and span 0.17 eV (2% of ωB97M-V's).", "of_which_eV": {"zero-point": -0.18, "spin–orbit": 0.0}}]}, {"parts": [{"species": "RhCp", "name": "(cyclopentadienyl)rhodium", "spins": {"RhCp": "triplet", "RhCp⁺": "doublet", "RhCp⁻": "quartet"}, "in_ωB97M-V_eV": {"adiabatic ionisation energy": 6.57, "adiabatic electron affinity": 0.5}}, {"species": "SiMe3(vinyl)", "name": "vinyltrimethylsilane", "spins": {"SiMe3(vinyl)": "singlet", "SiMe3(vinyl)⁺": "doublet"}, "in_ωB97M-V_eV": {"adiabatic ionisation energy": 9.09}, "notes": ["No form of SiMe3(vinyl)⁻ was found that holds its electron and lies less than 1 eV above SiMe3(vinyl), in ωB97X-D3(BJ) and without zero-point energy."]}], "thresholds": [{"bond dissociation energy at 0 K": "RhCp(vtms) → RhCp + SiMe3(vinyl)", "eV": {"ωB97M-V": 2.11, "PBE0-D3(BJ)": 2.3, "r²SCAN-D4": 2.53, "B2GP-PLYP-D3(BJ)": 2.69}, "agreement": "They agree on its sign, and span 0.58 eV (27% of ωB97M-V's).", "of_which_eV": {"zero-point": -0.1, "spin–orbit": -0.01}}, {"dissociative ionisation": "e⁻ + RhCp(vtms) → RhCp⁺ + SiMe3(vinyl) + 2 e⁻", "eV": {"ωB97M-V": 8.67, "PBE0-D3(BJ)": 8.84, "r²SCAN-D4": 9.01, "B2GP-PLYP-D3(BJ)": 9.12}, "agreement": "They agree on its sign, and span 0.45 eV (5% of ωB97M-V's).", "of_which_eV": {"zero-point": -0.1, "spin–orbit": -0.01}, "dissociation_energy_of_RhCp(vtms)⁺_into_these_in_ωB97M-V_eV": 2.4}, {"dissociative ionisation": "e⁻ + RhCp(vtms) → RhCp + SiMe3(vinyl)⁺ + 2 e⁻", "eV": {"ωB97M-V": 11.19, "PBE0-D3(BJ)": 11.2, "r²SCAN-D4": 11.3, "B2GP-PLYP-D3(BJ)": 11.84}, "agreement": "They agree on its sign, and span 0.65 eV (6% of ωB97M-V's).", "of_which_eV": {"zero-point": -0.18, "spin–orbit": -0.01}, "dissociation_energy_of_RhCp(vtms)⁺_into_these_in_ωB97M-V_eV": 4.93}, {"dissociative attachment": "e⁻ + RhCp(vtms) → RhCp⁻ + SiMe3(vinyl)", "eV": {"ωB97M-V": 1.6, "PBE0-D3(BJ)": 1.67, "r²SCAN-D4": 1.75, "B2GP-PLYP-D3(BJ)": 2.07}, "agreement": "They agree on its sign, and span 0.47 eV (29% of ωB97M-V's).", "of_which_eV": {"zero-point": -0.12, "spin–orbit": -0.01}, "dissociation_energy_of_RhCp(vtms)⁻_into_these_in_ωB97M-V_eV": 2.66}, {"ion pair": "e⁻ + RhCp(vtms) → RhCp⁻ + SiMe3(vinyl)⁺ + e⁻", "eV": {"ωB97M-V": 10.69, "PBE0-D3(BJ)": 10.57, "r²SCAN-D4": 10.52, "B2GP-PLYP-D3(BJ)": 11.22}, "agreement": "They agree on its sign, and span 0.70 eV (7% of ωB97M-V's).", "of_which_eV": {"zero-point": -0.2, "spin–orbit": -0.01}}]}], "notes": ["In ωB97M-V the lowest dissociative ionisation here is e⁻ + RhCp(vtms) → RhCp⁺ + SiMe3(vinyl) + 2 e⁻, at 8.67 eV. It's the lowest in the other methods too.", "In ωB97M-V the lowest dissociative attachment here is e⁻ + RhCp(vtms) → RhCp⁻ + SiMe3(vinyl), at 1.60 eV. It's the lowest in the other methods too."]}, "structures": [{"species": "RhCp(vtms)", "spin": "singlet", "in_ωB97X-D3(BJ)": {"parts": [{"part": "Rh", "count": 1, "Hirshfeld_charge_e": 0.31}, {"part": "Cp", "count": 1, "distances_Å": {"Rh–C": [2.108, 2.241, 2.242, 2.267, 2.27]}, "Hirshfeld_charge_e": -0.11}, {"part": "vtms", "count": 1, "distances_Å": {"Rh–C": [2.09, 2.097]}, "Hirshfeld_charge_e": -0.2}], "angles_degrees": {"Cp–Rh–vtms": [139]}, "zero_point_energy_eV": 6.567, "atoms_Å": "Rh 0.000 0.000 0.000; C 1.620 -0.688 1.387; C 1.494 -1.662 0.381; C 0.154 -2.221 0.442; C -0.545 -1.590 1.484; C 0.320 -0.555 2.008; H 2.507 -0.100 1.619; H 2.277 -1.978 -0.309; H -0.224 -3.018 -0.199; H -1.567 -1.794 1.801; H 0.083 0.104 2.844; C -0.103 2.084 0.103; C -1.423 1.537 0.091; Si -2.102 0.950 -1.509; C -2.868 2.258 -2.617; C -0.543 0.314 -2.393; C -3.355 -0.421 -1.279; H 0.294 2.517 1.028; H 0.316 2.542 -0.803; H -2.003 1.526 1.020; H -2.182 3.109 -2.755; H -3.801 2.648 -2.177; H -3.110 1.850 -3.612; H -0.141 1.119 -3.028; H 0.401 0.007 -1.835; H -0.789 -0.550 -3.027; H -3.717 -0.790 -2.253; H -4.231 -0.052 -0.720; H -2.924 -1.266 -0.723"}}, {"species": "RhCp(vtms)⁺", "spin": "doublet", "⟨S²⟩_in_ωB97M-V": 0.75, "spins_relaxed": ["doublet", "quartet"], "starts_relaxed": {"by the learned potential": 36, "by DFT": 3}, "in_ωB97X-D3(BJ)": {"parts": [{"part": "Rh", "count": 1, "Hirshfeld_charge_e": 0.43, "Hirshfeld_spin": 0.57}, {"part": "Cp", "count": 1, "distances_Å": {"Rh–C": [2.12, 2.195, 2.197, 2.206, 2.235]}, "Hirshfeld_charge_e": 0.27, "Hirshfeld_spin": 0.26}, {"part": "vtms", "count": 1, "distances_Å": {"Rh–C": [2.198, 2.229]}, "Hirshfeld_charge_e": 0.3, "Hirshfeld_spin": 0.17}], "angles_degrees": {"Cp–Rh–vtms": [134]}, "zero_point_energy_eV": 6.583, "atoms_Å": "Rh 0.000 0.000 0.000; C 0.073 -2.161 0.565; C -0.625 -1.427 1.550; C 0.276 -0.417 2.061; C 1.556 -0.598 1.445; C 1.405 -1.621 0.467; H -0.330 -2.971 -0.043; H -1.660 -1.575 1.856; H 0.041 0.303 2.845; H 2.453 -0.011 1.640; H 2.183 -1.979 -0.208; C -0.655 2.121 0.200; C -1.760 1.316 -0.013; Si -2.116 0.614 -1.718; C -2.902 1.854 -2.853; C -0.354 0.280 -2.397; C -3.115 -0.946 -1.580; H -0.461 2.587 1.172; H -0.079 2.534 -0.638; H -2.425 1.123 0.836; H -2.327 2.792 -2.888; H -3.923 2.091 -2.515; H -2.971 1.453 -3.878; H -0.006 1.212 -2.866; H 0.563 -0.093 -1.849; H -0.453 -0.489 -3.179; H -3.279 -1.389 -2.575; H -4.106 -0.727 -1.152; H -2.629 -1.702 -0.945"}}, {"species": "RhCp(vtms)⁻", "spin": "doublet", "⟨S²⟩_in_ωB97M-V": 0.76, "spins_relaxed": ["doublet", "quartet"], "starts_relaxed": {"by the learned potential": 32, "by DFT": 4}, "in_ωB97X-D3(BJ)": {"parts": [{"part": "Rh", "count": 1, "Hirshfeld_charge_e": 0.2, "Hirshfeld_spin": 0.81}, {"part": "Cp", "count": 1, "distances_Å": {"Rh–C": [2.298, 2.307, 2.317, 2.322, 2.327]}, "Hirshfeld_charge_e": -0.57, "Hirshfeld_spin": 0.16}, {"part": "vtms", "count": 1, "distances_Å": {"Rh–C": [2.068, 2.087]}, "Hirshfeld_charge_e": -0.62, "Hirshfeld_spin": 0.02}], "angles_degrees": {"Cp–Rh–vtms": [165]}, "zero_point_energy_eV": 6.447, "atoms_Å": "Rh 0.000 0.000 0.000; C -0.307 1.221 1.922; C -1.145 1.799 0.919; C -2.110 0.814 0.546; C -1.872 -0.361 1.317; C -0.757 -0.111 2.176; H 0.526 1.719 2.421; H -1.074 2.814 0.527; H -2.903 0.943 -0.193; H -2.448 -1.287 1.268; H -0.339 -0.803 2.908; C 0.903 -1.510 -1.088; C 0.710 -0.341 -1.933; Si -0.680 -0.165 -3.101; C -2.117 -1.309 -2.685; C -1.300 1.614 -3.186; C -0.196 -0.597 -4.892; H 1.929 -1.769 -0.784; H 0.282 -2.405 -1.244; H 1.600 0.274 -2.145; H -1.800 -2.364 -2.745; H -2.953 -1.164 -3.392; H -2.473 -1.123 -1.661; H -1.683 1.929 -2.204; H -2.094 1.736 -3.943; H -0.469 2.290 -3.451; H 0.625 0.053 -5.240; H -1.042 -0.481 -5.592; H 0.159 -1.641 -4.952"}}], "run_times": ["ωB97X-D3(BJ) relaxations of a neutral species, with its vibrations, and its single points in four functionals and with spin–orbit coupling, and its ions at that structure, its Hartree–Fock orbitals and its dipole in small fields, in PySCF (29 atoms): 2,820 s on 16 vCPUs (AMD EPYC).", "search over the ions' shapes, conformers and spins, with the learned potential OrbMol-v2, 5 runs (10 to 29 atoms): 28 to 340 s each on 4 vCPUs (AMD EPYC).", "ωB97X-D3(BJ) relaxations of a cation, with its vibrations, and its single points in four functionals and with spin–orbit coupling, in PySCF (29 atoms): 2,694 s on 16 vCPUs (AMD EPYC).", "ωB97X-D3(BJ) relaxations of an anion, with its vibrations, and its single points in four functionals and with spin–orbit coupling, in PySCF (29 atoms): 4,943 s on 16 vCPUs (AMD EPYC).", "search over shapes, conformers and spins, with the learned potential OrbMol-v2 (19 atoms): 100 s on 4 vCPUs (AMD EPYC).", "ωB97X-D3(BJ) relaxations of a neutral species, with its vibrations, and its single points in four functionals and with spin–orbit coupling, and its ions at that structure, its Hartree–Fock orbitals and its dipole in small fields, in PySCF, 3 runs (11 to 19 atoms): 507 to 2,020 s each on 8 vCPUs (AMD EPYC).", "ωB97X-D3(BJ) relaxations of a cation, with its vibrations, and its single points in four functionals and with spin–orbit coupling, in PySCF, 3 runs (11 to 19 atoms): 427 to 993 s each on 8 vCPUs (AMD EPYC, Intel Xeon).", "ωB97X-D3(BJ) relaxations of an anion, with its vibrations, and its single points in four functionals and with spin–orbit coupling, in PySCF, 2 runs (11 to 19 atoms): 1,202 to 1,739 s each on 8 vCPUs (AMD EPYC).", "ωB97X-D3(BJ) relaxations of a neutral species, with its vibrations, and its single points in four functionals and with spin–orbit coupling, and its ions at that structure, its Hartree–Fock orbitals and its dipole in small fields, in PySCF (10 atoms): 519 s on 4 vCPUs (AMD EPYC).", "ωB97X-D3(BJ) relaxations of a cation, with its vibrations, and its single points in four functionals and with spin–orbit coupling, in PySCF (10 atoms): 537 s on 4 vCPUs (AMD EPYC).", "ωB97X-D3(BJ) relaxations of an anion, with its vibrations, and its single points in four functionals and with spin–orbit coupling, in PySCF (10 atoms): 441 s on 4 vCPUs (AMD EPYC).", "ωB97X-D3(BJ) relaxations of an anion, in PySCF (18 atoms): 244 s on 8 vCPUs (AMD EPYC)."]}